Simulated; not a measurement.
{"formula": "PbVO3", "space_group": "Pm-3m", "property": "electric field gradients and quadrupole couplings", "method": {"name": "r²SCAN+U (U = 1 eV on V)", "program": "dft", "known_error": "In our tests on 74 crystals, none a known magnet or with a U, 83 quadrupole couplings lay typically 10% from the measured ones, but small ones can be far off, and in four salts with nearly degenerate d orbitals Fe's Mössbauer splittings were mostly 1.6 to 3 times too large."}, "notes": ["The gradients are for atoms at rest. Vzz is the tensor's principal value of largest size. A coupling is the size of eQVzz/h, for the isotope's tabulated quadrupole moment Q (Stone, IAEA, INDC(NDS)-0833, 2021).", "Spin–orbit coupling is left out, which can move the gradients at and beside Pb. In our tests it moved some heavy elements' by next to nothing, and Bi's in Bi₂Se₃ by over half.", "The gradients are those of the magnetic state, whose order, uneven filling of the orbitals or slight distortion can give a site a gradient or an asymmetry that the structure's symmetry forbids. Where it makes a site's atoms differ, the largest is given. An NQR line leaves out the hyperfine field of that order, which would split it.", "The remaining notes are on the crystal's structure and ground state.", "A real form can lie above another if it is made at high pressure or temperature. DFT can also misrank two forms, as r²SCAN puts rutile above anatase, and hcp Co above bcc.", "r²SCAN+U can choose the wrong magnetic order, or give one to a crystal that really has none.", "A U can give moments to a compound with one d electron that really has none, as it does the metal SrVO₃, and VO₂, whose ions really pair."], "caution": "The crystal's structure or ground state is in some doubt; see the notes after the results.", "values": {"sites": {"Pb": {"Vzz_1e21_V_per_m2": 0.0}, "V": {"Vzz_1e21_V_per_m2": 0.0}, "O": {"Vzz_1e21_V_per_m2": 2.5, "asymmetry": 0.0, "Vzz_axis": "along ⟨100⟩ (towards a neighbouring V)", "isotope": "17O", "quadrupole_coupling_size_MHz": 1.55, "highest_NQR_line_MHz": 0.465}}}, "structure": {"cell": {"a": 3.877}, "sites": [["Pb", "1a", 0, 0, 0], ["V", "1b", 0.5, 0.5, 0.5], ["O", "3c", 0, 0.5, 0.5]], "relaxed_in": "r²SCAN+U (U = 1 eV on V)", "starting_structure": "a calculated one from the Materials Project"}, "ground_state": {"method": "r²SCAN+U", "program": "dft", "energy_above_hull_meV_per_atom": 90, "magnetic_order": "ferromagnetic"}, "notes_on_the_results": {"notes": ["Among the atoms of O, Vzz lies along 3 different directions.", "By Löwdin's projections, O's p orbital along the axis of Vzz holds 1.61 electrons, and the two across it 1.67 each on average. These counts move charge from anions to cations, so they compare only between sites with like neighbours, and to about 0.03 electron. In our tests an imbalance of under 0.2 electron followed the gradient poorly.", "The remaining notes are on the crystal's structure and ground state.", "Another structure of this formula, a measured one (COD 4000425) in space group P4mm, lies 75 meV per atom below the crystal.", "The V ions lie on a symmetry axis and, by a rough count from the net moment, may have their d level partly filled, and no run started from a Jahn–Teller distortion that alternates from ion to ion. So r²SCAN+U could have missed a gap that needs such a distortion, or an order of the orbitals or charges.", "The electrons with a U may settle in several states, and this is the lowest that a search found in this cell.", "The crystal comes out as a metal with its U, which suits insulators: a U favours moments, and an order of charges or orbitals that would open a gap can be missed."]}, "run_times": {"this_property": ["r²SCAN+U single point with electric field gradients, 2 runs (5 atoms, spin-polarised): 21 s (3,456 k-points) and 35 s (6,912 k-points) on 4 vCPUs (AMD EPYC).", "r²SCAN+U single point (5 atoms, 2,048 k-points, spin-polarised): 18 s on 4 vCPUs (AMD EPYC).", "Together these used 4.9 vCPU-minutes."]}}